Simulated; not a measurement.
{"formula": "BaLa2ZnS5", "space_group": "I4/mcm", "property": "point defect", "of": {"defect": "Ba vacancy"}, "method": {"name": "HSE06 supercell at one k-point, with the atoms held where r²SCAN left them after a search in PBEsol, and corrected for its size", "program": "VASP 6.6.1, with our DFT code for the band gap and the permittivities, and pydefect 0.10.1 for the correction", "known_error": "This sort of defect wasn't checked systematically, but donors' levels deeper than 0.1 eV were 0.3 eV from measured ones on average, and anion vacancies' 0.5 eV."}, "notes": ["Charges from +4 to −2 were calculated, in a supercell of 72 atoms whose images lie 11.3 Å apart. There, at one mean-value k-point, away from Γ, VASP relaxed 27 defect structures with PBEsol, and then, with r²SCAN, the best at each charge that the defect held. A relaxation stops, often at its first step in the second functional, once it is predicted to gain under 4 meV more in the first or 8 meV in the second, and that gain is counted. One that runs out of steps may have up to 50 meV left. The size correction (after Kumagai and Oba) uses a static permittivity of 20 to 22 by axis.", "At a charge of 0 or above, the vacancy's holes can bond the anions around it in many ways. So further starting structures brought those anions together, or moved one towards the empty site. The most promising new structures, if any, were also relaxed in r²SCAN, and count where it finds them clearly lower. A still lower one isn't ruled out. Much of the conduction-band bottom lies on La, whose 4f levels r²SCAN misplaces, so the defect's levels are less sure than usual.", "Only the nearest neighbours are listed, so longer bonds may be left out.", "The remaining notes are on the crystal's structure and ground state.", "The gap in r²SCAN is typically 20 to 30% too narrow, by our tests."], "caution": "Some of these results are doubtful; see the notes after them.", "values": {"host_band_gap_eV": 2.33, "stable_charges": null, "transition_levels": [{"charges": "+2/0", "above_valence_band_eV": null, "below_conduction_band_eV": null}, {"charges": "0/-2", "above_valence_band_eV": 0.67, "below_conduction_band_eV": 1.66}]}, "structure": {"cell": {"a": 8.009, "c": 13.671}, "sites": [["Ba", "4a", 0, 0, 0.25], ["La", "8h", 0.1632, 0.6632, 0], ["Zn", "4b", 0, 0.5, 0.25], ["S", "4c", 0, 0, 0], ["S", "16l", 0.1495, 0.6495, 0.3633]], "relaxed_in": "r²SCAN", "starting_structure": "a measured one from the Crystallography Open Database"}, "ground_state": {"method": "r²SCAN", "program": "our DFT code", "energy_above_hull_meV_per_atom": 0, "magnetic_order": "none"}, "notes_on_the_results": {"notes": ["VASP then ran HSE06 on four of the defect's structures and on the perfect cell, with the atoms held. Those are the states that were stable in r²SCAN or might become so, and the hybrid hasn't tested any other charge. The valence-band top is the perfect cell's highest level, moved by r²SCAN's step from its k-point to the true top, and the gap of 2.3 eV is HSE06's by our DFT code.", "As the Fermi level rises through the gap, the defect's charge seems to go from +2 to 0, then −2. (+2/0) isn't settled: at a charge of +1, its electron might trap itself in so polar a crystal, and no distortion that would trap it was calculated. Whatever that state's energy, the charges +2 and 0 cross 0.45 eV above the valence-band top and 1.88 eV below the conduction-band bottom. The charge of 0 may not be stable at all, since the state at a charge of +1 may lie lower. (0/−2) lies 0.67 eV above the valence-band top and 1.66 eV below the conduction-band bottom. It takes more than one electron at once (negative U), and there the charge −1 lies 0.35 eV higher.", "Counting from the valence-band top, the study from r²SCAN's energies, in the same gap, has (+2/0) unsettled at 0.41 eV; (0/−2) at 0.57 eV.", "At a charge of −2, its 10 nearest S (at first 3.42 Å away) move about 0.1 Å outwards, and its 4 nearest Zn (at first 4.00 Å away) move about 0.05 Å inwards. At a charge of 0, one S atom nearby moves 1.4 Å towards the site, and then has 1 S at 2.08 Å. At a charge of +2, one S atom nearby moves 2.1 Å towards the site, and then has 2 S at 2.10 Å."]}, "run_times": {"this_property": ["Our DFT code, r²SCAN single point (18 atoms, 3×3×3 k-mesh): 11 s on 4 vCPUs (AMD EPYC).", "Our DFT code, HSE06 single point with band energies (18 atoms, 3×3×3 k-mesh, bands at 1 k-point): 1.8 min on 16 vCPUs (AMD EPYC).", "Our DFT code, r²SCAN single point with band energies (18 atoms, 75 k-points, bands at 4 k-points): 19 s on 4 vCPUs (AMD EPYC).", "Our DFT code, r²SCAN DFPT Γ-point phonons, permittivity and Born charges with their ground state (18 atoms, 32 k-points, further k-points of its own for the field's response): 43 s on 16 vCPUs (AMD EPYC).", "pydefect, finite-size charge corrections, 33 runs: 2 to 8 s each on 4 vCPUs, summing to 1.9 min.", "Its runs, timed or not, include those on the perfect crystal, and the semilocal search for the defect's structures."]}}